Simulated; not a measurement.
{"formula": "KTaO3", "space_group": "Pm-3m", "property": "the elastic constants, and the bulk, shear and Young's moduli", "method": {"name": "small strains, starting from the crystal as relaxed in RPBE", "program": "our DFT code", "run_in": "RPBE", "as_run": ["Our DFT code strained the relaxed crystal, in RPBE."], "in_general": "The cell is strained slightly along each independent direction, its atoms are relaxed, and the elastic constants are read from the stresses, in the ground state's own method and magnetic order. The moduli are Hill's means for a dense polycrystal at 0 K. They say how a perfect crystal gives at first, and nothing of when it yields or breaks. Our DFT code, VASP or ABINIT gives the forces and stresses, and our own scripts fit the constants to them. Outside our DFT code they also relax the atoms, and they correct VASP's stress for its cutoff."}, "notes": ["Our DFT code strained the relaxed crystal, in RPBE."], "values": {"bulk_modulus_in_GPa": 175, "shear_modulus_in_GPa": 118, "Young's_modulus_in_GPa": 289}, "structure": {"cell": {"a": 4.055}, "sites": [["K", "1a", 0, 0, 0], ["Ta", "1b", 0.5, 0.5, 0.5], ["O", "3c", 0, 0.5, 0.5]], "relaxed_in": "RPBE", "starting_structure": "a measured one from the Crystallography Open Database"}, "notes_on_the_results": {"notes": ["Elastic constants in GPa (atoms relaxed under strains of about 1%): C₁₁ = 384, C₁₂ = 71.3, C₄₄ = 97.5.", "A polycrystal, by Hill's mean: bulk modulus 175 GPa, shear modulus 118 GPa, Young's modulus 289 GPa, Poisson's ratio 0.23."]}, "run_times": {"this_calculation": ["Our DFT code, RPBE relaxation in a fixed cell for the elastic constants, 2 runs (5 atoms, 256 k-points, 1 step): 2 to 6 s each on 4 vCPUs."]}}